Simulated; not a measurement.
{"step": "Ti(N(CH3)2)2(C2H4)Cl* → Ti(N(CH3)2)2Cl* + C2H4*", "face": "γ-TiAl(110)", "about": "Part of a network of reactions for the thermal atomic layer deposition of TiAl on itself. The slab was cut from the crystal at rev-vdW-DF2's lattice (a = 2.808, c = 4.064 Å), and is 8.4 Å thick, with its lowest 57% of atoms held and Al outermost. Its indices are those of the usual four-atom cell, whose a is √2 times that one. In rev-vdW-DF2 it had the lowest surface energy, by only 1 to 3%, of 8 endings of 5 low-index faces that aren't polar, each in its smallest cell, at chemical potentials midway between those of the film's equilibria with its two neighbouring solids. In rev-vdW-DF2's tests of this slab with Cl, CO and an adatom, a finer k-mesh than the energies' moved an energy of adsorption by up to 0.02 eV (1.3%), a wider cell (where the site was the same) by 0.02 eV (1.4%), and more held layers by 0.09 eV (6.0%), where the percentages are of those energies' mean size. The film is taken to be this form of the crystal, though it may grow in another, or be amorphous. The clean slab has no moment in rev-vdW-DF2, but r²SCAN+rVV10 has a magnetic state that is 5 meV an atom lower, which isn't used.", "method": "Plane-wave PAW DFT in our DFT code. rev-vdW-DF2 made the structures and vibrations, from starts that learned potentials proposed, and r²SCAN+rVV10, optB88-vdW and RPBE are single points on those structures. optB88-vdW is close kin to rev-vdW-DF2, so their agreement shows little, and RPBE has no dispersion, so it binds large fragments too weakly. A star marks what is adsorbed. Each fragment is alone in its cell on a clean face, where a film that grows is crowded and rough. Energies are electronic, with no zero-point energy unless they say so. The slab is Al64Ti48, with its lowest 64 atoms held, in a cell of 1.83 nm² by 27.5 Å, with a dipole correction. Its k-mesh is 2×2 shifted for structures and 2×2 shifted for energies, which are extrapolated from a Gaussian smearing of 0.2 eV. Each energy had a search for lower electronic states. rev-vdW-DF2's also tested for a magnet, and the other methods have spin only where it found one. Wavenumbers are with the slab held still, so by the reduced mass the stretch of a bond to one of its atoms is too low, by up to about half where that atom is much the lighter. Reactants and products are each at their lowest found, and apart, from runs that aren't among those timed here. Atoms count as bonded within 1.22 times the sum of their covalent radii plus 0.1 Å, and hollows of different stacking aren't told apart.", "search": "The learned potential PET-MAD began 32 scans, and refined the lowest, which it also tried at 24 other places. Another learned potential climbed from 32 copies of the lowest tops. DFT tried 4 of the lowest paths, and a lower one may exist. Moves between sites and conformers are taken to be faster than the step. One calculator jumped between all these structures, which is the likely cause of any warning on its trajectory's energy.", "known_errors": ["Against 15 barriers of small molecules on Ru, Rh, Ir and NiAl, derived from measurements (three are those of functionals that match molecular beams, one of them RPBE), the mean absolute error was 0.41 eV (46% of the mean size) in rev-vdW-DF2, 0.50 (55%) in r²SCAN+rVV10, 0.35 (39%) in optB88-vdW and 0.16 (18%) in RPBE. On average rev-vdW-DF2 put the 7 from the gas 0.56 eV (77%) too low, the 5 splittings on the surface 0.29 eV (31%) too low and the 3 recombinations 0.28 eV (22%) too high. In rev-vdW-DF2, 29 differences between them of over 0.2 eV (0.87 on average) were 58% off, and 86% had the right sign. So rev-vdW-DF2 missed our pass mark (0.2 eV and 25%, with differences under 50% off and 85% right in sign). RPBE met it. Trends between faces are barely tested. No measured case had a halogen, a precursor or a large ligand, or was on Mo or a silicide.", "In all 26 whole reactions that were checked against tabulated enthalpies (of metal halides, carbonyls and RuO₄), all four methods put the way from the gaseous precursor to the film too far uphill, by a mean 1.6 to 1.9 eV a molecule (47% to 57% of the mean size). Their spread doesn't show this error, and how it's shared among the steps is unknown.", "A random 162 steps were searched again on PET-MAD alone, about three times as hard and from another seed. In rev-vdW-DF2 its top was over 0.1 eV lower (about 14% of a typical barrier) in 24, and that much higher in 11. Only 10 of the lower ones were converged saddles that lead to the products, and those were at most 0.5 eV lower.", "As a test of the program alone, VASP made r²SCAN+rVV10 single points on the same structures for 1099 steps of smaller fragments without spin. Its barriers differed from our DFT code's by a mean 0.004 eV (0.6% of their mean size), and by at most 0.03."], "outcome": "The top is a saddle that was converged on DFT's forces, with a negative curvature along its mode. DFT relaxations from its two sides gave the structures before and after it. Those could stop at 0.05 eV/Å, so either may be a shelf and no true minimum.", "top_above_the_reactants_eV": {"r²SCAN+rVV10": 0.74, "optB88-vdW": 0.6, "RPBE": 0.42}, "reaction_energy_eV": {"rev-vdW-DF2": 0.03, "r²SCAN+rVV10": 0.04, "optB88-vdW": 0.13, "RPBE": 0.06, "range": "0.10 eV, of values near zero (0.10 eV without RPBE)", "signs": "too near zero to tell"}, "rates": {"about": "By transition-state theory, at kT/h over the highest in free energy of the top and the two sides, with no tunnelling, diffusion or count of equivalent paths. Where two fragments meet, a constant is per site, and is to be multiplied by both coverages. The adsorbate's atoms vibrate harmonically on a rigid slab, with imaginary modes and those under 50 cm⁻¹ raised to that, which understates the entropy of what is loosely bound.", "°C": [200, 300, 400], "forward": {"rev-vdW-DF2_zero_point_change_to_the_top_eV": -0.07, "rev-vdW-DF2_prefactor_over_the_top_at_300_°C_per_s": "3.3e+13", "log10_rate_constant_per_s": {"rev-vdW-DF2": [7.9, 9.0, 9.7], "r²SCAN+rVV10": [6.3, 7.6, 8.6], "optB88-vdW": [7.7, 8.8, 9.6], "RPBE": [9.7, 10.4, 11.0], "range": [3.4, 2.8, 2.4], "range_without_RPBE": [1.6, 1.4, 1.1]}}, "backward": {"rev-vdW-DF2_zero_point_change_to_the_top_eV": 0.02, "rev-vdW-DF2_prefactor_over_the_top_at_300_°C_per_s": "4.6e+12", "log10_rate_constant_per_s": {"rev-vdW-DF2": [6.5, 7.6, 8.4], "r²SCAN+rVV10": [4.9, 6.3, 7.3], "optB88-vdW": [7.3, 8.3, 9.0], "RPBE": [8.6, 9.3, 9.9], "range": [3.7, 3.0, 2.6], "range_without_RPBE": [2.4, 2.0, 1.7]}}}, "in_rev-vdW-DF2": {"apart": {"Ti(N(CH3)2)2(C2H4)Cl*": "Ti to 4 Al and 1 Ti; C to 1 Al; N to 1 Al (×2); Cl to 1 Al", "Ti(N(CH3)2)2Cl*": "Ti to 4 Al and 1 Ti; N to 1 Al (×2)", "C2H4*": "C to 1 Al and 1 Ti; C to 1 Al and 2 Ti; H to 1 Ti"}, "along_the_path": {"before": {"eV_against_the_top_on_the_structures_mesh": -0.5, "parting_Ti1–C2_Å": 2.39, "bonded": "Ti to 4 Al and 1 Ti; C to 1 Al (×2); N to 1 Al (×2); Cl to 1 Al"}, "top": {"eV_against_the_top_on_the_structures_mesh": 0.0, "parting_Ti1–C2_Å": 3.99, "bonded": "Ti to 4 Al and 1 Ti; C to 1 Al (×2); N to 1 Al (×2); Cl to 1 Al"}, "after": {"eV_against_the_top_on_the_structures_mesh": -0.43, "parting_Ti1–C2_Å": 5.12, "bonded": "Ti to 4 Al and 1 Ti; N to 1 Al (×2); Cl to 1 Al"}}, "at_the_top": {"bonds_to_the_slab_Å": {"Ti1–Ti(s)": [2.68], "Ti1–Al(s)": [2.8, 2.82, 2.82, 3.0], "C2–Al(s)": [2.53], "C5–Al(s)": [2.08], "N12–Al(s)": [1.99], "N21–Al(s)": [1.99], "Cl26–Al(s)": [2.43]}, "own_bonds_Å": {"C2–C5": 1.45, "Ti1–N12": 2.19, "C8–N12": 1.48, "N12–C13": 1.48, "Ti1–N21": 2.16, "C17–N21": 1.48, "N21–C22": 1.47, "Ti1–Cl26": 2.42}, "bader_charge_e": -1.93, "bader_charges_e": {"Ti1": 1.16, "C2": -0.34, "C5": -0.52, "C8": 0.29, "N12": -1.36, "C13": 0.3, "C17": 0.31, "N21": -1.36, "C22": 0.28, "Cl26": -0.76}, "work_function_eV": {"clean": 4.27, "with_it": 3.85}, "d_band_centre_of_the_bonded_atoms_when_clean_eV": 1.13, "moment_of_the_cell_μB": 0.08, "largest_move_of_a_slab_atom_Å": 0.19, "wavenumbers_cm-1": "166i 70 76 90 106 120 123 131 141 157 183 196 203 205 211 234 247 252 260 269 282 291 302 325 354 387 397 488 500 523 608 725 852 869 889 895 1015 1024 1068 1071 1082 1089 1097 1122 1123 1192 1198 1202 1372 1380 1383 1403 1407 1412 1418 1426 1432 1436 1437 1441 1450 1452 2851 2876 2880 2892 2893 2924 2935 2945 2985 3012 3015 3016 3023 3025 3060 3109", "structure_Å": "Ti1 0.00 0.00 1.46; C2 -0.72 3.86 2.17; H3 0.15 4.52 2.11; H4 -0.56 2.96 2.77; C5 -2.04 4.47 2.21; H6 -2.81 3.95 2.79; H7 -2.05 5.56 2.35; C8 2.86 -0.23 2.80; H9 2.93 -1.17 2.25; H10 3.87 0.20 2.90; H11 2.49 -0.47 3.82; N12 1.96 0.72 2.12; C13 1.99 1.98 2.91; H14 1.45 1.87 3.87; H15 3.04 2.25 3.14; H16 1.56 2.80 2.34; C17 -2.50 -1.41 2.96; H18 -2.03 -1.36 3.96; H19 -2.26 -2.38 2.52; H20 -3.60 -1.35 3.09; N21 -2.04 -0.31 2.09; C22 -2.53 0.96 2.66; H23 -3.63 0.93 2.80; H24 -2.08 1.17 3.64; H25 -2.32 1.79 1.97; Cl26 0.45 -2.18 2.42; Ti(s) -0.06 0.10 -1.22; Al(s) -2.43 -0.67 0.18; Al(s) 2.31 1.01 0.19; Al(s) -0.12 -2.43 0.06; Al(s) 0.00 2.65 0.06; Al(s) -2.31 4.26 0.17"}}, "notes": ["Whatever has over nine atoms other than H is in a wider cell than the rest. Each energy is taken against its own cell's clean slab."], "doubts": ["Some of these results are doubtful; see the notes after them."], "notes_on_the_results": {"doubts": ["The top has a moment, but r²SCAN+rVV10 would make the whole slab a magnet. So that method ran without spin, and its energy includes rev-vdW-DF2's change with spin, of -0.00 eV.", "The top has a moment in RPBE that differs from rev-vdW-DF2's by over 2 μB, so that energy may include the slab's own magnetism.", "The top had the program's warning on its electronic state: unconfirmed state."]}, "run_times": ["a search for a fragment's poses with the learned potential PET-MAD (138 atoms): 1,643 s on 16 vCPUs (Intel Xeon).", "a search for a step's saddles with the learned potential PET-MAD (138 atoms): 2,663 s on 16 vCPUs (AMD EPYC).", "rev-vdW-DF2 search for a saddle and its ends in our DFT code, with the learned potential PET-MAD choosing the steps, 2 runs (138 atoms): 2,406 to 2,723 s each on 16 vCPUs (AMD EPYC, Intel Xeon).", "rev-vdW-DF2 relaxation of a slab in our DFT code (112 atoms): 58 s on 16 vCPUs (AMD EPYC).", "rev-vdW-DF2 single point on a slab in our DFT code, with a search for lower electronic states, 4 runs (112 to 138 atoms): 32 to 1,713 s each on 16 vCPUs (AMD EPYC).", "r²SCAN+rVV10 single point on a slab in our DFT code, with a search for lower electronic states, 2 runs (112 to 138 atoms): 96 to 153 s each on 16 vCPUs (AMD EPYC).", "optB88-vdW single point on a slab in our DFT code, with a search for lower electronic states, 2 runs (112 to 138 atoms): 53 to 1,489 s each on 16 vCPUs (AMD EPYC, Intel Xeon).", "RPBE single point on a slab in our DFT code, with a search for lower electronic states, 2 runs (112 to 138 atoms): 35 to 829 s each on 16 vCPUs (AMD EPYC).", "searches for saddles and their ends with a learned potential, and not DFT (138 atoms): 22 s on one shared H100.", "rev-vdW-DF2 force constants of an adsorbate by finite differences in our DFT code, 5 runs (138 atoms): 1,657 to 6,109 s each on 16 vCPUs (AMD EPYC, Intel Xeon)."]}